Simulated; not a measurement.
{"property": "hyperfine couplings of a paramagnetic defect, as ESR and ENDOR would see them", "host": "α-Al₂O₃", "formula": "Al2O3", "defect": "Ge on a site of Al next to Si on a site of Al", "symbol": "Ge_Al–Si_Al", "charge": 1, "spin_S": "1/2", "method": "Every coupling is calculated by DFT, and not measured, in the plane-wave PAW program VASP 6.6.1 (a patched build), with the tensors as in Szász, Hornos, Marsman and Gali (Phys. Rev. B 88, 075202). Each is under its method's name: the screened hybrid HSE06; DD-PBE0, an unscreened hybrid with a share of 1/ε∞ = 0.322 of exact exchange (with ε∞ from r²SCAN in our DFT code); the meta-GGA r²SCAN; or the GGA PBEsol. With less exact exchange a trapped carrier tends to spread further. The cell has 190 sites, on r²SCAN's lattice from our DFT code, with the Γ point alone, a cutoff of 400 eV and the PAW files Al_GW, Ge_d_GW, O and Si_GW. The starting structure and the spin came from an earlier search over sites, shapes and spins, in r²SCAN and HSE06 in our DFT code. HSE06 relaxed it at that spin, aiming at forces under 0.05 eV/Å. Each method was then made self-consistent at that one structure and spin, from HSE06's orbitals. The contact term includes VASP's perturbative term for the core's polarisation at O, which VASP finds with a GGA's potential in every method. It leaves out the frozen core's polarisation at Al, Ge and Si. The calculation is scalar-relativistic, with no spin–orbit coupling, and so has no g shift and no orbital term. It has no vibrations either. Nuclear spins, moments and abundances are from EasySpin's table, after Stone (IAEA INDC(NDS)-0658 and 0650).", "lab_check": "For nuclei other than transition-metal guests' own, the method passed its check against 73 measured couplings of 45 centres: HSE06's median error in a coupling's size was 7%, with 65 within 30%. DD-PBE0's was 7%, r²SCAN's 10% and PBEsol's 19%. HSE06's median error in 16 measured quadrupole couplings' sizes was 8%, and 58 of 71 centres had the point group of their source's model. Signs weren't checked, and many of the measured values were read from abstracts or from others' tables. Another 8 measured centres have no finished calculation.", "known_error": "In tests in HSE06 on a few centres, the largest coupling of the atom with the most spin changed by up to 7% in a cell twice as large (5 centres, in SiC, AlN, Si₃N₄ and HfO₂), by up to 3% with a higher cutoff and finer grids (9 centres), and by under 1% when relaxed further (10). In the first two of those tests, weaker couplings changed by up to 11% and 6%. All of those were at the Γ point. For five more centres in smaller cells of InGaZnO₄, In₂O₃ and ZnO, three of them at a mean-value point, the higher cutoff and finer grids changed none by over 4%. In narrower gaps the spin reaches further, and the errors are larger: for Se⁺ in Si, in PBEsol, 512 sites on a mesh changed the nearest Si's coupling by about 20%, and a weaker one by over a factor of two. Each PAW file was tested on a few small radicals or free ions, against all-electron X2C in PySCF in the same functional, with the coupling's operator by our own code. Each isotope below has VASP's error in a for the worst test with s-like spin, and for the worst with pure p or d spin, whose a comes from polarisation alone, where there was such a test. Those errors are percentages of the all-electron HSE06 value, and a positive one lies on the side away from zero. With p or d spin, much of r²SCAN's and PBEsol's difference from HSE06 in a is this error in the core's treatment, so b and the atoms' spins compare the functionals more fairly. The field gradients weren't tested in that way. Quadrupole couplings of B, Zn, Ga, Ge and In may be somewhat off. Searching 61 defects again, with three times the random moves, found a lower state at 7 of their 183 stable charges (4%).", "definitions": "Couplings are for H = S·A·I, with the state's whole spin S, and include the sign of the isotope's magnetic moment. The isotropic part a is the contact term. The axial part b is half of the dipolar principal value of largest size, so an axial tensor has a + 2b along its axis and a − b across it. At g = 2, 28.0 MHz splits a line by 1 mT. Vzz is the electric field gradient's principal value of largest size, and η is |Vxx − Vyy|/|Vzz|. In the methods other than HSE06, b and Vzz are from the principal values whose axes lie nearest to HSE06's. An atom's spin is the net spin, in electrons, of all the space that is nearer to it than to any other atom, so a vacancy's is shared among its neighbours. The parts by angular momentum are those within its PAW sphere, which misses much of a diffuse orbital and can take in some of a neighbour's. Places are in Å from the defect's middle. They and the axes are in the Cartesian frame of the primitive cell below. A small v is a vacancy.", "notes": ["In the search this charge was never the lowest, at any Fermi level in the gap, so it would be seen only out of equilibrium, as after light or irradiation.", "The quadrupole coupling of Al may be somewhat too small, through its PAW file."], "structure_in_HSE06": {"in_words": "One Ge lies on a 6-fold site of Al, with 6 O at 1.87 to 2.32 Å. One Si lies on a 6-fold site of Al, with 6 O at 1.73 to 1.88 Å. Those two atoms are 3.69 Å apart.", "atoms_as_element_x_y_z_spin": ["Ge 1.22 -0.69 1.20 0.40", "Si -1.22 0.69 -1.20 0.00", "O -0.43 -0.64 -0.43 0.06", "O -2.76 0.61 -0.34 0.00", "O -0.50 2.07 -0.34 0.00", "O -1.91 1.91 -2.41 0.00", "O 0.20 0.69 -2.42 0.00", "O 2.94 -0.80 1.92 0.08", "O -1.93 -0.53 -2.44 0.00", "O 0.40 0.91 1.93 0.12", "O 0.19 -2.18 1.92 0.13", "O 1.95 -1.98 -0.34 0.08", "O 1.91 0.63 -0.34 0.07"]}, "spin_on_all_atoms_by_element": {"HSE06": {"Al": 0.01, "Ge": 0.4, "O": 0.58, "Si": 0.0}, "DD-PBE0": {"Al": 0.01, "Ge": 0.4, "O": 0.58, "Si": 0.0}, "r²SCAN": {"Al": 0.01, "Ge": 0.4, "O": 0.58, "Si": 0.0}, "PBEsol": {"Al": 0.03, "Ge": 0.37, "O": 0.6, "Si": 0.0}}, "isotopes": {"⁷³Ge": {"I": "9/2", "γ/2π_MHz/T": -1.49, "Q_barn": -0.19, "natural_abundance_percent": 7.73, "tests_on_radicals": {"with s-like spin": {"all_electron_a_in_HSE06_MHz": -209, "VASP's_error_percent": {"HSE06": -3, "r²SCAN": -4, "PBEsol": 0}}, "with pure p spin": {"all_electron_a_in_HSE06_MHz": -60.2, "VASP's_error_percent": {"HSE06": -12, "r²SCAN": -18, "PBEsol": 1}}, "VASP's_error_in_b_in_HSE06_percent": -1}}, "²⁹Si": {"I": "1/2", "γ/2π_MHz/T": -8.465, "natural_abundance_percent": 4.6832, "tests_on_radicals": {"with s-like spin": {"all_electron_a_in_HSE06_MHz": -416, "VASP's_error_percent": {"HSE06": 1, "r²SCAN": -5, "PBEsol": 2}}, "with pure p spin": {"all_electron_a_in_HSE06_MHz": -145, "VASP's_error_percent": {"HSE06": 3, "r²SCAN": -15, "PBEsol": 8}}, "VASP's_error_in_b_in_HSE06_percent": -1}}, "¹⁷O": {"I": "5/2", "γ/2π_MHz/T": -5.774, "Q_barn": -0.0256, "natural_abundance_percent": 0.038, "tests_on_radicals": {"with s-like spin": {"all_electron_a_in_HSE06_MHz": -275, "VASP's_error_percent": {"HSE06": 3, "r²SCAN": 15, "PBEsol": 6}}, "with pure p spin": {"all_electron_a_in_HSE06_MHz": -58.8, "VASP's_error_percent": {"HSE06": 5, "r²SCAN": 69, "PBEsol": 19}}, "VASP's_error_in_b_in_HSE06_percent": 2}}, "²⁷Al": {"I": "5/2", "γ/2π_MHz/T": 11.103, "Q_barn": 0.1466, "natural_abundance_percent": 100.0, "tests_on_radicals": {"with s-like spin": {"all_electron_a_in_HSE06_MHz": 640, "VASP's_error_percent": {"HSE06": -1, "r²SCAN": -5, "PBEsol": 0}}, "with pure p spin": {"all_electron_a_in_HSE06_MHz": -118, "VASP's_error_percent": {"HSE06": 4, "r²SCAN": 11, "PBEsol": -4}}, "VASP's_error_in_b_in_HSE06_percent": 0}}}, "about_the_shells": "No symmetry was imposed on the runs. The approximate point group has those of the crystal's operations that keep the nearby atoms within 0.07 Å (0.2 Å in a flexible network, if its bonds match), and the main spins and their couplings within 15%, in HSE06 or on a mesh if one was run. Spins and tensors are averaged over it, since the supercell and its k-point often have less symmetry than the defect. Where they split like nuclei by more than that, the group found is too low. A shell is the nuclei of one element that lie about as far from the defect's middle and whose principal values match within about 5% of the largest, by symmetry or by chance. Its values are their mean, and its place, neighbours and axis are those of one of them. Only the defect's own atoms, those with the most spin and the most strongly coupled are given, and none that lies nearly as close to the defect's image in the next cell. The values are for one frozen structure, whose spin can be gathered on fewer atoms than ESR finds. A real centre that hops or tunnels between like distortions shows their average, and one on another of the host's sites may differ.", "approximate_point_group": "C1", "shells": [{"nucleus": "⁷³Ge", "count": 1, "role": "the defect's own and the one with the most spin in HSE06", "place_Å": "1.22 -0.69 1.20", "neighbours": "5 O at 1.87 to 2.14 Å", "spin_on_each_atom": {"HSE06": 0.4, "DD-PBE0": 0.404, "r²SCAN": 0.399, "PBEsol": 0.369}, "spin_in_its_sphere_in_HSE06": {"s": 0.412, "p": 0.016}, "isotropic_a_MHz": {"HSE06": -1574, "DD-PBE0": -1615, "r²SCAN": -1535, "PBEsol": -1421}, "axial_b_MHz": {"HSE06": -2.94, "DD-PBE0": -3.15, "r²SCAN": -3.1, "PBEsol": -2.16}, "principal_values_in_HSE06_MHz": [-1580, -1571, -1571], "quadrupole_coupling_eQVzz/h_MHz": {"HSE06": -19.0, "DD-PBE0": -19.5, "r²SCAN": -17.2, "PBEsol": -17.5}, "η_in_HSE06": 0.61}, {"nucleus": "²⁹Si", "count": 1, "role": "the defect's own", "place_Å": "-1.22 0.69 -1.20", "from_the_nearest_atom_with_the_most_spin_Å": 3.69, "neighbours": "6 O at 1.73 to 1.88 Å", "spin_on_each_atom": {"HSE06": 0.004, "DD-PBE0": 0.004, "r²SCAN": 0.004, "PBEsol": 0.004}, "spin_in_its_sphere_in_HSE06": {"s": 0.002, "p": 0.001, "d": 0.001}, "isotropic_a_MHz": {"HSE06": -15.1, "DD-PBE0": -14.1, "r²SCAN": -16.9, "PBEsol": -18.8}, "axial_b_MHz": {"HSE06": -0.77, "DD-PBE0": -0.78, "r²SCAN": -0.8, "PBEsol": -0.73}, "principal_values_in_HSE06_MHz": [-16.7, -14.5, -14.2], "axis_of_b_in_HSE06": "-0.31 0.92 -0.24"}, {"nucleus": "¹⁷O", "count": 1, "place_Å": "0.19 -2.18 1.92", "from_the_nearest_atom_with_the_most_spin_Å": 1.95, "neighbours": "3 Al at 1.85 to 1.98 Å and 1 Ge at 1.95 Å", "spin_on_each_atom": {"HSE06": 0.127, "DD-PBE0": 0.128, "r²SCAN": 0.127, "PBEsol": 0.125}, "spin_in_its_sphere_in_HSE06": {"s": 0.017, "p": 0.1}, "isotropic_a_MHz": {"HSE06": -150, "DD-PBE0": -154, "r²SCAN": -152, "PBEsol": -136}, "core's_part_of_a_in_HSE06_MHz": 15.3, "axial_b_MHz": {"HSE06": -21.2, "DD-PBE0": -21.6, "r²SCAN": -21.2, "PBEsol": -19.9}, "principal_values_in_HSE06_MHz": [-192, -129, -129], "axis_of_b_in_HSE06": "0.50 0.80 -0.33", "quadrupole_coupling_eQVzz/h_MHz": {"HSE06": 2.78, "DD-PBE0": 2.78, "r²SCAN": 2.72, "PBEsol": 2.67}, "η_in_HSE06": 0.71}, {"nucleus": "¹⁷O", "count": 1, "place_Å": "0.40 0.91 1.93", "from_the_nearest_atom_with_the_most_spin_Å": 1.94, "neighbours": "3 Al at 1.85 to 1.97 Å and 1 Ge at 1.94 Å", "spin_on_each_atom": {"HSE06": 0.117, "DD-PBE0": 0.118, "r²SCAN": 0.116, "PBEsol": 0.116}, "spin_in_its_sphere_in_HSE06": {"s": 0.015, "p": 0.092}, "isotropic_a_MHz": {"HSE06": -134, "DD-PBE0": -138, "r²SCAN": -136, "PBEsol": -123}, "core's_part_of_a_in_HSE06_MHz": 14.2, "axial_b_MHz": {"HSE06": -19.7, "DD-PBE0": -20.0, "r²SCAN": -19.6, "PBEsol": -18.5}, "principal_values_in_HSE06_MHz": [-174, -115, -115], "axis_of_b_in_HSE06": "-0.37 0.88 0.31", "quadrupole_coupling_eQVzz/h_MHz": {"HSE06": 2.54, "DD-PBE0": 2.53, "r²SCAN": 2.47, "PBEsol": 2.44}, "η_in_HSE06": 0.92}, {"nucleus": "¹⁷O", "count": 1, "place_Å": "2.94 -0.80 1.92", "from_the_nearest_atom_with_the_most_spin_Å": 1.87, "neighbours": "3 Al at 1.85 to 2.00 Å and 1 Ge at 1.87 Å", "spin_on_each_atom": {"HSE06": 0.084, "DD-PBE0": 0.084, "r²SCAN": 0.082, "PBEsol": 0.086}, "spin_in_its_sphere_in_HSE06": {"s": 0.011, "p": 0.067}, "isotropic_a_MHz": {"HSE06": -98.0, "DD-PBE0": -99.5, "r²SCAN": -96.7, "PBEsol": -94.2}, "core's_part_of_a_in_HSE06_MHz": 10.4, "axial_b_MHz": {"HSE06": -14.7, "DD-PBE0": -14.9, "r²SCAN": -14.3, "PBEsol": -14.1}, "principal_values_in_HSE06_MHz": [-127, -83.4, -83.2], "axis_of_b_in_HSE06": "0.96 -0.07 0.29", "quadrupole_coupling_eQVzz/h_MHz": {"HSE06": -3.0, "DD-PBE0": -3.02, "r²SCAN": -2.99, "PBEsol": -2.86}, "η_in_HSE06": 0.98}, {"nucleus": "¹⁷O", "count": 1, "place_Å": "1.95 -1.98 -0.34", "from_the_nearest_atom_with_the_most_spin_Å": 2.14, "neighbours": "3 Al at 1.84 to 1.94 Å and 1 Ge at 2.14 Å", "spin_on_each_atom": {"HSE06": 0.078, "DD-PBE0": 0.078, "r²SCAN": 0.078, "PBEsol": 0.08}, "spin_in_its_sphere_in_HSE06": {"s": 0.008, "p": 0.059}, "isotropic_a_MHz": {"HSE06": -70.4, "DD-PBE0": -72.5, "r²SCAN": -73.6, "PBEsol": -63.3}, "core's_part_of_a_in_HSE06_MHz": 9.44, "axial_b_MHz": {"HSE06": -12.7, "DD-PBE0": -12.9, "r²SCAN": -12.9, "PBEsol": -12.3}, "principal_values_in_HSE06_MHz": [-95.9, -57.7, -57.6], "axis_of_b_in_HSE06": "-0.47 0.49 0.74", "quadrupole_coupling_eQVzz/h_MHz": {"HSE06": 2.49, "DD-PBE0": 2.5, "r²SCAN": 2.39, "PBEsol": 2.33}, "η_in_HSE06": 0.41}, {"nucleus": "¹⁷O", "count": 1, "place_Å": "1.91 0.63 -0.34", "from_the_nearest_atom_with_the_most_spin_Å": 2.14, "neighbours": "3 Al at 1.85 to 1.95 Å and 1 Ge at 2.14 Å", "spin_on_each_atom": {"HSE06": 0.072, "DD-PBE0": 0.072, "r²SCAN": 0.072, "PBEsol": 0.074}, "spin_in_its_sphere_in_HSE06": {"s": 0.007, "p": 0.054}, "isotropic_a_MHz": {"HSE06": -64.1, "DD-PBE0": -66.0, "r²SCAN": -66.9, "PBEsol": -57.7}, "core's_part_of_a_in_HSE06_MHz": 8.7, "axial_b_MHz": {"HSE06": -11.8, "DD-PBE0": -11.9, "r²SCAN": -11.8, "PBEsol": -11.4}, "principal_values_in_HSE06_MHz": [-87.7, -52.4, -52.4], "axis_of_b_in_HSE06": "-0.24 -0.62 0.74", "quadrupole_coupling_eQVzz/h_MHz": {"HSE06": 2.2, "DD-PBE0": 2.2, "r²SCAN": 2.08, "PBEsol": 2.07}, "η_in_HSE06": 0.55}, {"nucleus": "²⁷Al", "count": 1, "place_Å": "1.18 2.08 3.23", "from_the_nearest_atom_with_the_most_spin_Å": 3.43, "neighbours": "6 O at 1.84 to 2.00 Å", "spin_on_each_atom": {"HSE06": 0.003, "DD-PBE0": 0.003, "r²SCAN": 0.003, "PBEsol": 0.003}, "spin_in_its_sphere_in_HSE06": {"s": 0.001, "p": 0.001, "d": 0.001}, "isotropic_a_MHz": {"HSE06": 7.21, "DD-PBE0": 6.68, "r²SCAN": 7.55, "PBEsol": 9.31}, "axial_b_MHz": {"HSE06": 0.96, "DD-PBE0": 0.96, "r²SCAN": 0.94, "PBEsol": 0.95}, "principal_values_in_HSE06_MHz": [9.13, 6.39, 6.12], "axis_of_b_in_HSE06": "0.47 0.55 0.69", "quadrupole_coupling_eQVzz/h_MHz": {"HSE06": -3.43, "DD-PBE0": -3.47, "r²SCAN": -3.29, "PBEsol": -3.29}, "η_in_HSE06": 0.77}], "agreement_between_methods": {"about": "Each is against HSE06. The overlap is 1 − Σ|s − s′|/Σ(|s| + |s′|) over all atoms, and is 1 where their spins are the same. The counts and the mean are over the shells above that have a principal value of 5 MHz or more in HSE06, and the mean is of the changes' sizes, in the principal value whose axis lies nearest to that of HSE06's largest.", "DD-PBE0": {"overlap_of_the_atoms'_spins": 0.99, "shells_with_the_same_sign_of_a": "8 of 8", "same_strongest_shell": true, "mean_change_in_the_largest_principal_value_percent": 3}, "r²SCAN": {"overlap_of_the_atoms'_spins": 0.99, "shells_with_the_same_sign_of_a": "8 of 8", "same_strongest_shell": true, "mean_change_in_the_largest_principal_value_percent": 3}, "PBEsol": {"overlap_of_the_atoms'_spins": 0.97, "shells_with_the_same_sign_of_a": "8 of 8", "same_strongest_shell": true, "mean_change_in_the_largest_principal_value_percent": 11}}, "host_crystal": {"space_group": "R-3c", "primitive_cell_Å": ["-4.7596 0.0000 0.0000", "2.3798 -4.1219 0.0000", "-2.3798 1.3740 4.3321"], "supercell_matrix": [[-2, -3, -1], [0, 2, -1], [3, 0, -1]], "nearest_image_Å": 12.7}, "run_times": ["a rough start in PBEsol or PBEsol+U, an HSE06 relaxation, and the couplings in HSE06 and then in the three other methods, in VASP (190 atoms): 4,935 s on 16 vCPUs (AMD EPYC)."]}